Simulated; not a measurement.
{"formula": "Cu3AuZn3", "space_group": "P-1", "property": "relaxed structure and formation energy", "method": {"name": "r²SCAN", "program": "dft", "known_error": "On alloys and other crystals with few anions or none in our tests, it missed measured formation enthalpies by 0.05 eV per atom and volumes by 1.5% on average. Its competing phases and elements may have used any of our builds. Put on one zero, their energies agreed within 0.13 meV per atom in nine of ten, but about one magnetic run in fifty ended in another state."}, "notes": ["A learned potential took the relaxation's first steps, and DFT finished it. No distortion of lower symmetry was looked for, except any that an order of spins or orbitals brings, so the crystal may be unstable against one.", "The values with spin–orbit coupling rest on a further run, with no atom moved. All the others leave it out.", "The hull is built from a list of measured and predicted phases of these elements, in the same method. Most of those were relaxed by a learned potential and then loosely by DFT, which in a few left the potential's cell as it was.", "In our tests the cohesive energies of 22 transition metals missed by 0.4 eV per atom on average, and a compound carries its elements' errors in proportion.", "The states at the Fermi level are averaged over about 0.1 eV.", "A label such as Cu1 counts that element's sites, in the structure's order.", "The formation energy is relative to fcc Cu, fcc Au and hcp Zn.", "Our list of phases has no other structure of this formula, so none was compared."], "structure": {"cell": {"a": 5.05, "b": 6.366, "c": 6.918, "alpha": 64.05, "beta": 70.17, "gamma": 74.42}, "sites": [["Cu", "2i", 0.0339, 0.0838, 0.1297], ["Cu", "2i", 0.2938, 0.2262, 0.7168], ["Cu", "2i", 0.4572, 0.8222, 0.9833], ["Au", "2i", 0.4008, 0.6222, 0.7216], ["Zn", "2i", 0.1229, 0.489, 0.145], ["Zn", "2i", 0.1731, 0.675, 0.4033], ["Zn", "2i", 0.2597, 0.0525, 0.4348]], "relaxed_in": "r²SCAN", "before_relaxation": {"source": "a calculated one from the Alexandria database", "space_group": "P-1", "cell": {"a": 5.096, "b": 6.561, "c": 6.917, "alpha": 65.13, "beta": 69.41, "gamma": 75.28}, "sites": [["Cu", "2i", 0.0243, 0.0888, 0.1331], ["Cu", "2i", 0.2915, 0.2267, 0.7232], ["Cu", "2i", 0.4504, 0.8261, 0.9841], ["Au", "2i", 0.4085, 0.6167, 0.7162], ["Zn", "2i", 0.1283, 0.4808, 0.1452], ["Zn", "2i", 0.1621, 0.6822, 0.4017], ["Zn", "2i", 0.2667, 0.0462, 0.4356]]}}, "values": {"formation_energy_eV_per_atom": -0.102, "energy_above_hull_meV_per_atom": 33, "cohesive_energy_eV_per_atom": 2.89, "band_gap_eV": 0.0, "states_at_fermi_level_per_eV_per_atom": 0.28, "unenhanced_sommerfeld_coefficient_mJ_per_K2_per_mol_of_atoms": 0.65, "density_g_per_cm3": 10.41, "volume_Å3_per_atom": 13.3, "magnetic_order": "none", "formation_energy_with_spin_orbit_eV_per_atom": -0.11, "band_gap_with_spin_orbit_eV": 0.0, "states_at_fermi_level_with_spin_orbit_per_eV_per_atom": 0.28, "dimensions_of_bonding": 3, "is_polar": false, "nearest_neighbours_Å": {"Cu–Cu": 2.53, "Cu–Zn": 2.54, "Au–Zn": 2.63}, "neighbours": {"Cu1": "5 Zn at 2.54 to 2.79 Å, 6 Cu at 2.54 to 2.69 Å and 1 Au at 2.71 Å [anticuboctahedron]", "Cu2": "4 Cu at 2.54 to 2.64 Å, 6 Zn at 2.59 to 2.79 Å and 2 Au at 2.73 and 2.75 Å [anticuboctahedron]", "Cu3": "6 Cu at 2.53 to 2.69 Å, 4 Zn at 2.61 to 2.69 Å and 2 Au at 2.75 Å [anticuboctahedron]", "Au": "7 Zn at 2.63 to 2.68 Å and 5 Cu (1 at 2.71, 1 at 2.73 and 3 at 2.75 Å) [anticuboctahedron]", "Zn1": "5 Cu at 2.59 to 2.79 Å, 4 Zn at 2.63 to 2.81 Å and 3 Au (1 at 2.64, 1 at 2.67 and 1 at 2.68 Å) [anticuboctahedron]", "Zn2 and Zn3": "5 Cu at 2.54 to 2.79 Å, 2 Au at 2.63 to 2.67 Å and 5 Zn at 2.64 to 2.81 Å [anticuboctahedron]"}, "shortest_distances_of_other_pairs_Å": {"Au–Au": 3.75}, "lowest_mixture_of_other_formulas": [{"formula": "CuAuZn2", "space_group": "I-4m2", "share_of_atoms": 0.571, "formation_energy_eV_per_atom": -0.172, "structure_is_from": "Alexandria"}, {"formula": "Cu3Zn", "space_group": "Pm-3m", "share_of_atoms": 0.331, "formation_energy_eV_per_atom": -0.076, "structure_is_by_analogy": true}, {"formula": "Cu5Zn8", "space_group": "I-43m", "share_of_atoms": 0.098, "formation_energy_eV_per_atom": -0.126, "structure_is_from": "the Materials Project"}], "energy_above_that_mixture_meV_per_atom": 33}, "notes_on_the_results": {"notes": ["The CuAuZn₂ in the mixture lies 15 meV per atom below a measured form, which is in space group Fm-3m (COD 1510118).", "No lower state came from starting with parallel spins."]}, "run_times": {"relaxation_and_ground_state": ["The learned potential PET-MAD, first guess at the structure, which DFT may not use (14 atoms): 13 s on 4 vCPUs (AMD EPYC).", "r²SCAN single point, 5 runs (14 atoms): from 13 s (64 k-points, spin-polarised) to 24 s (490 k-points) on 16 vCPUs, summing to 88 s.", "r²SCAN relaxation, 2 runs (14 atoms): 28 s (240 k-points, 5 steps) and 54 s (490 k-points, 6 steps) on 16 vCPUs (AMD EPYC).", "r²SCAN single point with band energies (14 atoms, 252 k-points, bands at 684 k-points): 28 s on 16 vCPUs (AMD EPYC).", "r²SCAN single point with density of states (14 atoms, 120 k-points, 960-point k-mesh for the density of states): 17 s on 16 vCPUs (AMD EPYC).", "r²SCAN+SOC single point with density of states (14 atoms, 120 k-points, 960-point k-mesh for the density of states): 2.4 min on 16 vCPUs (AMD EPYC).", "Together these used 97 vCPU-minutes."]}}